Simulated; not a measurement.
{"formula": "LiCa3P2H", "space_group": "Pnma", "property": "electric field gradients and quadrupole couplings", "method": {"name": "r²SCAN", "program": "dft", "known_error": "In our tests on 74 crystals, 83 quadrupole couplings of various elements lay typically 10% from the measured ones, and within 25% four times in five, though small ones can be far off."}, "notes": ["The gradients are for atoms at rest. Vzz is the tensor's principal value of largest size. A coupling is the size of eQVzz/h, for the isotope's tabulated quadrupole moment Q (Stone, IAEA, INDC(NDS)-0833, 2021). A site's number counts its element's sites in the structure's order.", "Our tests had no ²H.", "The remaining notes are on the crystal's structure and ground state.", "The gap in r²SCAN is typically 20 to 30% too narrow, by our tests."], "caution": "Some of these results are doubtful; see the notes after them.", "structure": {"cell": {"a": 11.145, "b": 4.163, "c": 11.678}, "sites": [["Li", "4c", 0.1325, 0.25, 0.1401], ["Ca", "4c", 0.0611, 0.25, 0.3792], ["Ca", "4c", 0.206, 0.25, 0.7015], ["Ca", "4c", 0.3666, 0.25, 0.4395], ["P", "4c", 0.3159, 0.25, 0.0151], ["P", "4c", 0.4794, 0.25, 0.675], ["H", "4c", 0.2396, 0.25, 0.2793]], "relaxed_in": "r²SCAN", "starting_structure": "a guess, made by putting other elements into another crystal's structure, and relaxing or resizing it with learned potentials"}, "values": {"sites": {"Li": {"Vzz_1e21_V_per_m2": 0.22, "asymmetry": 0.17, "Vzz_axis": "towards a neighbouring H", "isotope": "7Li", "quadrupole_coupling_size_MHz": 0.208, "highest_NQR_line_MHz": 0.105}, "Ca1": {"Vzz_1e21_V_per_m2": -0.93, "asymmetry": 0.06, "isotope": "43Ca", "quadrupole_coupling_size_MHz": 0.913, "highest_NQR_line_MHz": 0.196}, "Ca2": {"Vzz_1e21_V_per_m2": 1.33, "asymmetry": 0.1, "isotope": "43Ca", "quadrupole_coupling_size_MHz": 1.32, "highest_NQR_line_MHz": 0.282}, "Ca3": {"Vzz_1e21_V_per_m2": 0.59, "asymmetry": 0.85, "isotope": "43Ca", "quadrupole_coupling_size_MHz": 0.581, "highest_NQR_line_MHz": 0.115}, "P1": {"Vzz_1e21_V_per_m2": 1.22, "asymmetry": 0.47}, "P2": {"Vzz_1e21_V_per_m2": 1.06, "asymmetry": 0.16}, "H": {"Vzz_1e21_V_per_m2": 0.048, "asymmetry": 0.75, "isotope": "2H", "quadrupole_coupling_size_MHz": 0.0033, "highest_NQR_line_MHz": 0.0031}}}, "ground_state": {"method": "r²SCAN", "program": "dft", "energy_above_hull_meV_per_atom": 0, "magnetic_order": "none"}, "notes_on_the_results": {"notes": ["Where the asymmetry is near 1, Vzz's sign and axis say little."]}, "run_times": {"this_property": ["r²SCAN single point with electric field gradients (28 atoms, 84 k-points): 7 s on 16 vCPUs (AMD EPYC)."]}}